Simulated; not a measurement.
{"material": "amorphous Hf₃₁Nb₂₅W₂₃Zr₂₁ oxide", "nominal_atomic_percent": {"Hf": 9.24, "Nb": 7.45, "O": 70.19, "W": 6.86, "Zr": 6.26}, "how_its_cells_were_made": "The learned potential PET-MAD-S 1.6 cooled 6 melts of about 101 atoms (starting temperature 3900 to 4400 K) at 86 to 97 K/ps, with its pressure corrected to DFT's, to 45% of their starting temperature, and then to 300 K in a few ps. VASP, in r²SCAN+rVV10 without spin, then relaxed each glass's atoms and volume at 0 K. Springs kept the hot anions from pairing. So fast a quench leaves more disorder than a real glass has, and the composition may really crystallise or unmix.", "cell": "Number 6 of 6. One cell's values scatter about the glass's.", "atoms_in_the_cell": {"Hf": 10, "Nb": 8, "O": 72, "W": 6, "Zr": 7}, "structure": {"method": "A learned potential's quench, last relaxed in r²SCAN+rVV10 by our DFT code.", "cubic_cell_side_angstrom": 11.433, "positions_angstrom": {"Hf": [[6.75, 2.07, 1.59], [8.11, 7.71, 7.26], [1.12, 3.23, 3.54], [9.62, 3.67, 0.84], [4.62, 9.27, 9.22], [0.15, 7.96, 7.97], [10.05, 5.59, 5.19], [1.45, 10.92, 8.21], [1.94, 5.4, 8.99], [10.58, 0.63, 1.5]], "Nb": [[6.55, 6.0, 4.6], [0.31, 2.13, 9.74], [0.07, 6.49, 2.54], [7.68, 7.77, 10.45], [9.54, 10.45, 9.45], [3.57, 2.76, 1.55], [6.25, 1.15, 9.31], [5.19, 8.93, 5.69]], "O": [[0.78, 9.53, 7.01], [10.05, 6.94, 7.01], [10.75, 0.26, 8.77], [8.78, 1.78, 1.53], [6.98, 9.2, 0.24], [7.2, 6.45, 2.96], [9.38, 4.24, 10.42], [6.58, 4.16, 8.38], [4.64, 10.36, 11.21], [4.39, 6.36, 1.4], [3.2, 1.54, 0.27], [1.47, 0.64, 10.07], [7.87, 2.09, 8.52], [10.49, 7.11, 3.99], [5.33, 8.8, 2.36], [8.17, 6.61, 5.44], [10.04, 0.32, 3.33], [8.93, 4.38, 6.96], [1.89, 7.03, 7.91], [4.73, 2.1, 8.67], [4.92, 1.92, 2.75], [2.79, 10.06, 9.52], [11.42, 6.07, 9.27], [4.09, 5.46, 8.83], [9.25, 4.17, 4.08], [9.98, 10.75, 0.03], [4.04, 1.46, 5.11], [9.28, 9.19, 8.01], [11.13, 2.53, 5.19], [1.24, 1.59, 7.61], [4.17, 7.84, 10.66], [10.74, 2.07, 11.32], [8.81, 1.83, 5.93], [2.29, 4.01, 2.04], [2.25, 5.97, 10.96], [2.01, 10.89, 4.32], [2.09, 8.86, 0.4], [7.68, 3.96, 1.35], [2.05, 3.03, 5.4], [6.62, 11.4, 2.02], [8.32, 6.54, 8.95], [6.23, 1.99, 6.42], [10.84, 3.11, 8.26], [3.13, 0.07, 7.28], [10.84, 7.97, 1.53], [1.35, 3.54, 10.11], [0.19, 9.24, 9.59], [6.6, 8.4, 9.03], [10.99, 2.59, 2.43], [7.25, 2.17, 3.68], [2.44, 1.67, 2.96], [4.28, 8.79, 7.27], [7.05, 6.38, 0.03], [9.38, 8.51, 10.61], [5.17, 3.61, 0.95], [3.78, 10.91, 2.07], [2.15, 3.86, 7.68], [5.14, 7.3, 4.71], [4.43, 3.98, 6.37], [7.97, 11.28, 9.56], [0.85, 10.96, 1.09], [6.93, 9.08, 6.17], [5.55, 10.98, 8.78], [6.82, 4.25, 5.67], [5.52, 4.62, 3.55], [6.28, 1.43, 11.11], [6.07, 6.52, 6.96], [0.46, 5.06, 3.94], [4.69, 10.4, 4.62], [10.68, 5.23, 1.44], [0.04, 4.88, 6.59], [1.88, 6.92, 2.07]], "W": [[3.44, 0.16, 3.77], [7.78, 2.89, 6.9], [3.04, 7.18, 0.54], [0.63, 3.17, 6.65], [5.74, 10.05, 1.26], [5.28, 5.02, 7.59]], "Zr": [[9.8, 5.09, 8.73], [5.58, 2.82, 4.62], [2.64, 10.99, 0.02], [11.38, 9.21, 0.19], [3.41, 1.96, 7.09], [9.32, 2.12, 3.91], [6.19, 5.38, 1.55]]}}, "density": {"method": "The volume that VASP's r²SCAN+rVV10 gave after the learned potential's quench.", "known_error": "It was 4% from the measured density (root mean square) in 45 oxide glasses and dense films.", "g_per_cm3": 6.02}, "thermal_conductivity": {"method": "Calculated by the harmonic theory of Allen and Feldman, in r²SCAN+rVV10 without spin, by our plane-wave PAW DFT code. That relaxed the cell's atoms again at its volume, to 0.003 eV/Å, and found its force constants by perturbation theory, at 500 eV and Γ. They were interpolated to 4×4×4 wavevectors, with the long-ranged forces of the Born charges. A mode's diffusivity sums its couplings to the others by the heat flux, and we gave that sum's delta function a Gaussian's standard deviation of 1.1 meV, which is four spacings of the lower half of the modes. The modes have Bose–Einstein statistics, and the structure is frozen at every temperature. Anharmonicity, the long free paths of sound waves, any electrons' heat and a film's interfaces are left out.", "known_error": "It usually reads low, and it failed its check on films. For about 55 bulk oxide glasses at room temperature, it gave a median 0.8 of the measured value, and 0.65 to 1.1 for eight in ten. About a quarter of those were measured as diffusivities, which we multiplied by our own heat capacities. For 19 oxide and nitride films the median was 0.8 too, but that range was 0.5 to 1.6, and it predicted the changes between one laboratory's films no better than assuming none. In–Zn and In–Ga–Zn oxides read 0.45 to 0.75, and no oxide of Hf or Zr could be checked. Other temperatures are nearly unchecked, and the cold values can be much lower still, as Si₃N₄'s was at 100 K.", "at_300_k_w_per_m_k": 0.648, "along_x_y_and_z_at_300_k_w_per_m_k": [0.685, 0.645, 0.613], "by_temperature_w_per_m_k": {"100 K": 0.333, "150 K": 0.449, "200 K": 0.535, "250 K": 0.599, "300 K": 0.648, "400 K": 0.711, "500 K": 0.748, "600 K": 0.771}}, "dielectric_response": {"method": "Perturbation theory in r²SCAN+rVV10 by our DFT code, on a shifted 2×2×2 mesh, with the ions' part from the harmonic modes at Γ. One soft mode can dominate that part in a cell.", "known_error": "These weren't themselves checked against measurements. In 356 oxide cells both constants were a median 2% above those of a method in VASP, whose static constant erred by about 25% against measured oxides. That one was 1.6 to 1.8 times too high for five of nine films with much La or Zr, and only 0.4 to 0.6 of the four highest measured constants, those of Nb₂O₅, SrTa₂O₆, LaLuO₃ and a bismuth borate.", "electronic_dielectric_constant": 4.06, "static_dielectric_constant": 17.0, "mean_born_charges_e": {"Hf": 5.27, "Nb": 5.58, "O": -2.33, "W": 5.68, "Zr": 5.24}}, "run_times": ["r²SCAN+rVV10 relaxation, perturbation theory with a field and Allen–Feldman sums in our DFT code (103 atoms): 805 s on 16 vCPUs (AMD EPYC)."]}